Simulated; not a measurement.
{"formula": "Ge2AsTe4", "space_group": "C2/m", "property": "relaxed structure and formation energy", "method": {"name": "r²SCAN+rVV10", "program": "dft", "known_error": "On compounds with a large volume per atom in our tests, it missed measured formation enthalpies by 0.06 eV per atom and volumes by 1.7% on average. Its competing phases and elements may have used one too. Put on one zero, their energies agreed within 0.13 meV per atom in nine of ten, but about one magnetic run in fifty ended in another state."}, "notes": ["A learned potential took the relaxation's first steps, and DFT finished it. No distortion of lower symmetry was looked for, except any that an order of spins or orbitals brings, so the crystal may be unstable against one.", "The values with spin–orbit coupling rest on a further run, with no atom moved. All the others leave it out.", "The hull is built from a list of measured and predicted phases of these elements, in the same method. Most of those were relaxed by a learned potential and then loosely by DFT, which in a few left the potential's cell as it was.", "The states at the Fermi level are averaged over about 0.1 eV.", "A label such as Te1 counts that element's sites, in the structure's order.", "The formation energy is relative to diamond Ge, grey As and trigonal Te.", "Our list of phases has no other structure of this formula, so none was compared."], "structure": {"cell": {"a": 15.563, "b": 3.984, "c": 7.045, "beta": 116.33}, "sites": [["Ge", "4i", 0.2548, 0, 0.2811], ["As", "2a", 0, 0, 0], ["Te", "4i", 0.1231, 0, 0.4567], ["Te", "4i", 0.3758, 0, 0.0424]], "relaxed_in": "r²SCAN+rVV10", "before_relaxation": {"source": "a calculated one from the Alexandria database", "space_group": "C2/m", "cell": {"a": 15.707, "b": 4.047, "c": 7.133, "beta": 116.49}, "sites": [["Ge", "4i", 0.2542, 0, 0.2815], ["As", "2a", 0, 0, 0], ["Te", "4i", 0.1228, 0, 0.4559], ["Te", "4i", 0.3753, 0, 0.0405]]}}, "values": {"formation_energy_eV_per_atom": 0.039, "energy_above_hull_meV_per_atom": 81, "cohesive_energy_eV_per_atom": 2.99, "band_gap_eV": 0.0, "states_at_fermi_level_per_eV_per_atom": 0.32, "unenhanced_sommerfeld_coefficient_mJ_per_K2_per_mol_of_atoms": 0.76, "density_g_per_cm3": 6.2, "volume_Å3_per_atom": 27.96, "magnetic_order": "none", "formation_energy_with_spin_orbit_eV_per_atom": 0.042, "band_gap_with_spin_orbit_eV": 0.0, "states_at_fermi_level_with_spin_orbit_per_eV_per_atom": 0.33, "dimensions_of_bonding": 3, "is_polar": false, "nearest_neighbours_Å": {"Ge–Te": 2.81, "As–Te": 2.88}, "neighbours": {"Ge": "6 Te (2 at 2.81, 1 at 2.83 and 3 at 3.03 Å) [GeTe₆ octahedron, angles 82 to 97°]", "As": "6 Te (4 at 2.88 and 2 at 2.92 Å)", "Te1": "3 Ge (2 at 2.81 and 1 at 2.83 Å) and 1 As at 2.92 Å", "Te2": "2 As at 2.88 Å and 3 Ge at 3.03 Å"}, "shortest_distances_of_other_pairs_Å": {"Ge–Ge": 3.73}, "lowest_mixture_of_other_formulas": [{"formula": "GeTe", "space_group": "R-3m", "share_of_atoms": 0.429, "formation_energy_eV_per_atom": -0.069, "structure_is_from": "Alexandria"}, {"formula": "Te", "share_of_atoms": 0.357}, {"formula": "GeAs2", "space_group": "Pbam", "share_of_atoms": 0.214, "formation_energy_eV_per_atom": -0.059, "structure_is_from": "the Materials Project"}], "energy_above_that_mixture_meV_per_atom": 81}, "notes_on_the_results": {"notes": ["No moments survive from a start with parallel spins."]}, "run_times": {"relaxation_and_ground_state": ["The learned potential PET-MAD, first guess at the structure, which DFT may not use (7 atoms): 19 s on 4 vCPUs (Intel Xeon).", "r²SCAN+rVV10 single point, 2 runs (7 atoms): 10 s (160 k-points, light settings) and 11 s (48 k-points, spin-polarised) on 4 vCPUs (AMD EPYC).", "r²SCAN+rVV10 single point (7 atoms, 160 k-points, spin-polarised, light settings): 8 s on 16 vCPUs (AMD EPYC).", "r²SCAN+rVV10 relaxation, 2 runs (7 atoms): 17 s (192 k-points, 8 steps) and 24 s (480 k-points, 7 steps) on 16 vCPUs (AMD EPYC).", "r²SCAN+rVV10 single point with band energies (7 atoms, 240 k-points, bands at 296 k-points): 13 s on 16 vCPUs (AMD EPYC).", "r²SCAN+rVV10 single point with density of states (7 atoms, 108 k-points, 864-point k-mesh for the density of states): 10 s on 16 vCPUs (AMD EPYC).", "r²SCAN+rVV10+SOC single point with density of states (7 atoms, 108 k-points, 864-point k-mesh for the density of states): 29 s on 16 vCPUs (AMD EPYC).", "Together these used 30 vCPU-minutes."]}}